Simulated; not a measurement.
{"formula": "Fe3S8", "space_group": "R-3", "property": "magnetic moments under pressure", "method": {"name": "r²SCAN, from cells of slightly less and more volume with the shape and atoms relaxed, at 0 K", "program": "dft", "known_error": "In our tests of r²SCAN on three strongly magnetic metals, the net moment's fall with pressure was within 12% of the measured one in two of them, but three times too small in YFe₂, and in 29 crystals whose d ln m/d ln V was 1 or more, another meta-GGA found no magnetic order in half, and typically differed by a factor of two in the rest."}, "notes": ["The remaining notes are on the crystal's structure and ground state.", "Without a U, r²SCAN can turn an insulating sulfide or selenide with moments into a metal, as r²SCAN did GaV₄S₈ in our tests, though most such metals had no gap in HSE06 either.", "r²SCAN can give a metal moments that are too large, or that the real one lacks, and can choose the wrong order."], "structure": {"cell": {"a": 7.786, "c": 9.434}, "sites": [["Fe", "9d", 0.5, 0, 0.5], ["S", "6c", 0, 0, 0.115], ["S", "18f", 0.0204, 0.2726, 0.3654]], "relaxed_in": "r²SCAN", "starting_structure": "a calculated one from the Alexandria database"}, "values": {"log_moment_slope_with_log_volume": 0.42, "hydrostatic_bulk_modulus_GPa": 106}, "ground_state": {"method": "r²SCAN", "program": "dft", "energy_above_hull_meV_per_atom": 77, "magnetic_order": "ferromagnetic"}, "notes_on_the_results": {"notes": ["With 2% less and more volume (steps of 0.02 in ln V), and the shape and atoms relaxed, in the same magnetic order, the pressure changes by +2.23 and −2.03 GPa, which is a bulk modulus of 106 GPa. Each 1% of volume changes a by 0.34% and c by 0.33%.", "The integral of the spin density's size, which is 0.23 μB per atom, changes by −0.80% when squeezed and by +0.88% when stretched, so d ln m/d ln V is 0.42. The net moment doesn't change."]}, "run_times": {"this_property": ["r²SCAN relaxation in a fixed cell, 5 runs (11 atoms, 648 k-points, spin-polarised): from 11 s (1 step) to 47 s (3 steps) on 16 vCPUs, summing to 2.5 min."]}}